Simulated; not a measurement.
{"formula": "BaSrAg2As2", "space_group": "P-3m1", "property": "infrared spectrum", "method": {"name": "r²SCAN+rVV10, from the harmonic vibrations at Γ and the Born charges, with the response to a field in r²SCAN", "program": "dft", "known_error": "In our tests of r²SCAN on 200 measured infrared and Raman lines of 41 crystals, half of the frequencies were within 1.6% and nine in ten within 7%, soft ones worst, but no intensity was compared with a measurement."}, "notes": ["By symmetry, the optical modes are 2A1g + 2Eg, seen in Raman spectra alone; and 3A2u + 3Eu, seen in infrared spectra alone.", "Only a few kinds of bond are examined in naming a mode's motion, so it may also stretch others.", "The lines are at their harmonic, transverse frequencies. Stability away from Γ wasn't calculated. Intensities are areas, averaged over directions and for a mole of the formula as it's written. A relative one has the largest as 100, and is null where symmetry forbids the line. Brackets give the direction of the field that is absorbed. Only the main shares of the kinetic energy are given."], "caution": "Some of these results are doubtful; see the notes after them.", "values": {"infrared_active_lines": 6, "strongest_line_cm-1": null}, "structure": {"cell": {"a": 4.565, "c": 8.581}, "sites": [["Ba", "1a", 0, 0, 0], ["Sr", "1b", 0, 0, 0.5], ["Ag", "2d", "1/3", "2/3", 0.2671], ["As", "2d", "1/3", "2/3", 0.7402]], "relaxed_in": "r²SCAN+rVV10", "starting_structure": "a calculated one from the Open Quantum Materials Database"}, "ground_state": {"method": "r²SCAN+rVV10", "program": "dft", "energy_above_hull_meV_per_atom": 0, "magnetic_order": "none"}, "notes_on_the_results": {"notes": ["In r²SCAN+rVV10 the least direct gap is only 0.28 eV, under our limit of 0.3 eV, below which the response to a field may not be converged. So the spectrum's numbers are only as calculated, and none but the number of lines counts as a value.", "The Born charges, as means over directions and each element's atoms, are 2.69 for Ba, 2.43 for Sr, 0.80 for Ag and −3.36 for As. A line's dipole needn't follow from the mean Born charges, since their principal values run from −0.03 to 1.21 for Ag.", "The highest longitudinal wave lies at 191 cm⁻¹.", "The remaining notes are on the crystal's structure and ground state.", "In r²SCAN+rVV10, a gap as narrow as this crystal's is often half the real one, or less."]}, "run_times": {"this_property": ["r²SCAN+rVV10 finite-difference Γ-point phonons with their ground state (6 atoms, 320 k-points): 32 s on 16 vCPUs (Intel Xeon).", "r²SCAN DFPT permittivity and Born charges with their ground state (6 atoms, 320 k-points, further k-points of its own for the field's response): 58 s on 16 vCPUs (Intel Xeon).", "Together these used 24 vCPU-minutes."]}}